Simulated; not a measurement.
{"formula": "Y4Ga2O9", "space_group": "P2_1/c", "property": "point defect", "of": {"defect": "N on O's site", "site": ["O", "4e", 0.3213, 0.7315, 0.387]}, "method": {"name": "HSE06 supercell at one k-point, with the atoms held where r²SCAN left them after a search in PBEsol, and corrected for its size", "program": "VASP 6.6.1, with our DFT code for the band gap and the permittivities, and pydefect 0.10.1 for the correction"}, "notes": ["Only the nearest neighbours are listed, so longer bonds may be left out.", "The remaining notes are on the crystal's structure and ground state.", "The gap in r²SCAN is typically 20 to 30% too narrow, by our tests."], "caution": "Some of these results are doubtful; see the notes after them.", "values": {"host_band_gap_eV": 5.34, "stable_charges": null, "transition_levels": [{"charges": "+3/+2", "above_valence_band_eV": 1.05, "below_conduction_band_eV": 4.28}, {"charges": "+2/0", "above_valence_band_eV": null, "below_conduction_band_eV": null}, {"charges": "0/-1", "above_valence_band_eV": 2.19, "below_conduction_band_eV": 3.15}]}, "structure": {"cell": {"a": 7.359, "b": 10.535, "c": 11.307, "beta": 107.87}, "sites": [["Y", "4e", 0.0841, 0.115, 0.4095], ["Y", "4e", 0.236, 0.6183, 0.7201], ["Y", "4e", 0.2741, 0.1001, 0.7995], ["Y", "4e", 0.4079, 0.6309, 0.058], ["Ga", "4e", 0.0851, 0.6729, 0.3914], ["Ga", "4e", 0.4463, 0.1678, 0.1209], ["O", "4e", 0.0251, 0.5149, 0.3266], ["O", "4e", 0.0351, 0.2345, 0.7478], ["O", "4e", 0.1179, 0.7393, 0.5455], ["O", "4e", 0.1882, 0.0058, 0.6052], ["O", "4e", 0.3136, 0.2356, 0.9719], ["O", "4e", 0.3213, 0.7315, 0.387], ["O", "4e", 0.3342, 0.0009, 0.3915], ["O", "4e", 0.4333, -0.0018, 0.141], ["O", "4e", 0.4783, 0.2467, 0.7688]], "relaxed_in": "r²SCAN", "starting_structure": "a calculated one from the Materials Project"}, "ground_state": {"method": "r²SCAN", "program": "our DFT code", "energy_above_hull_meV_per_atom": 29, "magnetic_order": "none"}, "notes_on_the_results": {"notes": ["Charges from +3 to −1 were calculated, in a supercell of 120 atoms whose images lie 11.4 Å apart. There, at one mean-value k-point, away from Γ, VASP relaxed 19 defect structures with PBEsol, and then, with r²SCAN, the best at each charge that the defect held. A relaxation stops, often at its first step in the second functional, once it is predicted to gain under 4 meV more in the first or 8 meV in the second, and that gain is counted. One that runs out of steps may have up to 50 meV left. The size correction (after Kumagai and Oba) uses a static permittivity of 12.8 to 14.7 by axis. Of three sites it is on the one that is lowest at a charge of −1, by 0.01 and 0.45 eV in PBEsol. Its other charges were started only there, and on another site its levels may differ. Of the nine sites that O has, only three were calculated.", "VASP then ran HSE06 on five of the defect's structures and on the perfect cell, with the atoms held. Those are the states that were stable in r²SCAN or might become so, and the hybrid hasn't tested any other charge. The valence-band top is the perfect cell's highest level, moved by r²SCAN's step from its k-point to the true top, and the gap of 5.3 eV is HSE06's by our DFT code.", "The study in r²SCAN has these doubts. The closed shell at a charge of +1 came out unstable beside a stable open one, from whose structure it wasn't started. So a lower form or spin of it may have been missed, and its energy and levels aren't settled. The hybrid ran only on its structures, so a level beside a charge of +1 isn't settled here either.", "As the Fermi level rises through the gap, the defect's charge seems to go from +3 to +2, then 0, then −1. (+3/+2) lies 1.05 eV above the valence-band top and 4.28 eV below the conduction-band bottom. (+2/0) isn't settled, and came out 1.78 eV above the valence-band top and 3.55 eV below the conduction-band bottom. It takes more than one electron at once (negative U), and there the charge +1 lies 0.25 eV higher. (0/−1) lies 2.19 eV above the valence-band top and 3.15 eV below the conduction-band bottom.", "Counting from the valence-band top, the study from r²SCAN's energies, in the same gap, has (+3/+2) at 1.09 eV; (+2/0) at 1.69 eV; (0/−1) at 2.25 eV. Not all of that study's levels are settled.", "At a charge of −1, it has 2 Ga at 1.83 Å and 2 Y at 2.28 to 2.32 Å, where O had 2 Ga at 1.86 Å and 2 Y at 2.34 to 2.39 Å. At a charge of 0, with one unpaired electron and 69% of the atoms' spin on one N, it has 2 Ga at 1.87 Å and 2 Y at 2.42 to 2.53 Å, where O had 2 Ga at 1.86 Å and 2 Y at 2.34 to 2.39 Å. At a charge of +2, with one unpaired electron and 86% of the atoms' spin on one N and one O, it has 1 O at 1.35 Å and 2 Ga at 1.98 to 2.04 Å, where O had 2 Ga at 1.86 Å and 2 Y at 2.34 to 2.39 Å (of which 2 Y are now 3.05 Å away), and lies 0.8 Å off the site, and one Ga atom has moved 1.4 Å off its site. At a charge of +3, it has 1 O at 1.31 Å, where O had 2 Ga at 1.86 Å and 2 Y at 2.34 to 2.39 Å (of which 2 Y are now 2.62 to 2.89 Å away and 2 Ga are now 2.12 to 2.66 Å away), and lies 0.8 Å off the site, and one Ga atom has moved 1.5 Å off its site.", "HSE06 often makes so wide a gap too narrow, by a few tenths of an eV or, in the widest, by over 2 eV, so levels may lie further from one edge or both than is given, and one just inside the true gap may be missed."], "on_the_method": {"known_error": "Only two deep acceptors' levels were checked, which were 0.06 and 0.13 eV deeper than measured."}}, "run_times": {"this_property": ["Our DFT code, r²SCAN single point (60 atoms, 12 k-points): 13 s on 16 vCPUs (Intel Xeon).", "Our DFT code, HSE06 single point with band energies (60 atoms, 6 k-points, bands at 1 k-point): 2.7 min on 32 vCPUs (Intel Xeon).", "Our DFT code, r²SCAN single point with band energies (60 atoms, 24 k-points, bands at 4 k-points): 22 s on 16 vCPUs (Intel Xeon).", "Our DFT code, r²SCAN DFPT Γ-point phonons, permittivity and Born charges with their ground state (60 atoms, 12 k-points, further k-points of its own for the field's response): 8.4 min on 16 vCPUs (Intel Xeon).", "pydefect, finite-size charge corrections, 24 runs: 2 to 4 s each on 4 vCPUs (AMD EPYC), summing to 62 s.", "Its runs, timed or not, include those on the perfect crystal, and the semilocal search for the defect's structures."]}}